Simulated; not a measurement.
{"formula": "Lu2SiO5", "space_group": "P2_1/c", "property": "Bader charges", "method": {"name": "r²SCAN, with Bader's analysis of the density", "program": "our DFT code", "known_error": "In our tests on over 100 crystals, our DFT code's and VASP's mean charges of an element differed by 0.01 e in the median, and by about 0.3 e at most, in perchlorates, where our DFT code's match a calculation with all the electrons."}, "notes": ["Sites are numbered by element in the order of the structure's list, and are given only where an element's atoms differ by 0.05 e or more.", "A Bader charge is not an oxidation state: in a salt it's usually smaller, and in an alloy it also counts how the atoms share the space.", "Our own script averages the atoms' charges, and gives any maximum of the density on a bond between two like atoms of a non-metal or metalloid to those atoms.", "The remaining notes are on the crystal's structure and ground state.", "A real form can lie above another if it is made at high pressure or temperature. DFT can also misrank two forms, as r²SCAN puts rutile above anatase, and hcp Co above bcc.", "The gap in r²SCAN is typically 20 to 30% too narrow, by our tests."], "caution": "The crystal's structure or ground state is in some doubt; see the notes after the results.", "values": {"mean_charges_e": {"Lu": 2.24, "Si": 3.31, "O": -1.56}, "charges_of_unlike_sites_e": {"O1": -1.43, "O2": -1.6, "O3": -1.57, "O4": -1.58, "O5": -1.6}, "mean_basin_volumes_Å3": {"Lu": 11.7, "Si": 2.9, "O": 14.2}}, "structure": {"cell": {"a": 9.045, "b": 6.634, "c": 6.611, "beta": 101.49}, "sites": [["Lu", "4e", 0.033, 0.1185, 0.2296], ["Lu", "4e", 0.3555, 0.1411, 0.0073], ["Si", "4e", 0.2978, 0.5967, -0.0004], ["O", "4e", 0.108, 0.1217, 0.9248], ["O", "4e", 0.1151, 0.6456, 0.9763], ["O", "4e", 0.2885, 0.0598, 0.3018], ["O", "4e", 0.3561, 0.0633, 0.6835], ["O", "4e", 0.3994, 0.7039, 0.5028]], "relaxed_in": "r²SCAN", "starting_structure": "a measured one from the Crystallography Open Database"}, "ground_state": {"method": "r²SCAN", "program": "our DFT code", "energy_above_hull_meV_per_atom": 18, "magnetic_order": "none"}, "notes_on_the_results": {"notes": ["The remaining notes are on the crystal's structure and ground state.", "The crystal lies 18 meV per atom above another structure of this formula, a measured one (COD 2300211) in space group C2/c."]}, "run_times": {"this_property": ["Our DFT code, r²SCAN single point with Bader charges (32 atoms, 96 k-points): 21 s on 16 vCPUs (AMD EPYC)."]}}